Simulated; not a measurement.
{"formula": "Sr2ICl3", "space_group": "Amm2", "property": "Bader charges", "method": {"name": "r²SCAN+rVV10, with Bader's analysis of the density", "program": "our DFT code", "known_error": "In our tests on over 100 crystals, our DFT code's and VASP's mean charges of an element differed by 0.01 e in the median, and by about 0.3 e at most, in perchlorates, where our DFT code's match a calculation with all the electrons."}, "notes": ["A Bader charge is not an oxidation state: in a salt it's usually smaller, and in an alloy it also counts how the atoms share the space.", "Our own script averages the atoms' charges, and gives any maximum of the density on a bond between two like atoms of a non-metal or metalloid to those atoms.", "The values leave out spin–orbit coupling.", "The remaining notes are on the crystal's structure and ground state.", "The gap of a halide in r²SCAN+rVV10 is typically 25 to 35% too narrow, by our tests.", "With spin–orbit coupling a gap in r²SCAN+rVV10 is usually too narrow, so it needn't be nearer the real one than the gap without."], "values": {"mean_charges_e": {"Sr": 1.62, "I": -0.76, "Cl": -0.83}, "mean_basin_volumes_Å3": {"Sr": 19.6, "I": 57.0, "Cl": 38.6}}, "structure": {"cell": {"a": 4.571, "b": 9.265, "c": 10.232}, "sites": [["Sr", "2a", 0, 0, 0], ["Sr", "2b", 0.5, 0, 0.4558], ["I", "2a", 0, 0, 0.6822], ["Cl", "2a", 0, 0, 0.2827], ["Cl", "4e", 0.5, 0.1927, 0.99]], "relaxed_in": "r²SCAN+rVV10", "starting_structure": "a calculated one from the Alexandria database"}, "ground_state": {"method": "r²SCAN+rVV10", "program": "our DFT code", "energy_above_hull_meV_per_atom": 94, "magnetic_order": "none"}, "notes_on_the_results": {"notes": ["The basins leave out 2% of the cell, where the density is under 0.001 electrons per bohr³."]}, "run_times": {"this_property": ["Our DFT code, r²SCAN+rVV10 single point with Bader charges (6 atoms, 200 k-points): 24 s on 4 vCPUs (Intel Xeon)."]}}